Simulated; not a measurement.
{"formula": "CrNi5", "space_group": "Cmmm", "property": "orbital make-up of the electronic states", "method": {"name": "r²SCAN, with Löwdin's projections of the states", "program": "our DFT code", "known_error": "In our tests on 61 crystals, our DFT code and VASP agreed within 0.05 eV on a centre and 1 point on a share nine times in ten, but another choice of orbitals often changes a share by 10 to 60% of itself, and typically moves a centre by 0.1 eV, or by 0.3 for an early metal's d and 0.7 for a metal's p."}, "notes": ["Our DFT code projects the states on free atoms' orbitals, made orthogonal by Löwdin's method, and our own script averages over energy, so counts and shares are approximate.", "A shell's centre is the mean energy of the middle 80% of its filled states, over all its element's atoms, and its marks are the means around their 10% and 90% points. Its count includes its share of the bonds, so a formally empty shell has one too.", "Energies are from the Fermi level, and states are counted down to −12 eV, or −17 for Cr 3d. A shell may have gaps between its marks, so its centre is a mean and needn't be a level. Weight in a distant band can pull a mark far out, and the centre too.", "Densities of states are of both spins, and are converged to about 5%, except beside narrow peaks and in dips. Those at the Fermi level are averaged over about 0.1 eV, so beside a steep edge they take in its tail.", "The rest of the states lies in shells that aren't named, such as most elements' outer s, or in no orbital, as between the atoms. Most metals' empty p shells aren't projected on, so their neighbours' counts and shares take in part of that weight.", "The remaining notes are on the crystal's structure and ground state.", "r²SCAN puts the magnetic metals Cr, Fe and Co too low in energy beside many of their compounds, so one that has been made can seem unstable, most of all where that element is among its competing phases.", "r²SCAN can give a metal moments that are too large, or that the real one lacks, and can choose the wrong order."], "caution": "The crystal's structure or ground state is in some doubt; see the notes after the results.", "structure": {"cell": {"a": 3.505, "b": 10.517, "c": 3.528}, "sites": [["Cr", "2a", 0, 0, 0], ["Ni", "2c", 0.5, 0, 0.5], ["Ni", "4i", 0, 0.3333, 0], ["Ni", "4j", 0, 0.1688, 0.5]], "relaxed_in": "r²SCAN", "starting_structure": "a calculated one from the Alexandria database"}, "values": {"filled_shells": {"Cr 3d": {"electrons_per_atom": 5.1, "centre_eV": -2.18, "lower_mark_eV": -4.6, "upper_mark_eV": -0.3}, "Ni 3d": {"electrons_per_atom": 8.8, "centre_eV": -2.24, "lower_mark_eV": -4.1, "upper_mark_eV": -0.7}}, "states_at_the_fermi_level_per_eV_per_atom": 1.0, "mean_states_per_eV_per_atom_in_ranges_from_the_fermi_level": {"−1.5 to 0 eV": 1.82, "−0.3 to 0 eV": 1.03, "0 to 0.3 eV": 1.12, "0 to 1.5 eV": 0.63}, "shares_at_the_fermi_level_percent": {"Ni 3d": 67, "Cr 3d": 26, "the rest": 7}, "states_at_the_fermi_level_per_eV_per_atom_of_its_element": {"Cr 3d": 1.58, "Ni 3d": 0.8}}, "ground_state": {"method": "r²SCAN", "program": "our DFT code", "energy_above_hull_meV_per_atom": 28, "magnetic_order": "ferromagnetic", "kind_of_order_is_decided_in_this_method": false}, "notes_on_the_results": {"notes": ["Within 1.5 eV of the Fermi level the density of states, per eV and atom and averaged over about 0.1 eV, is highest (2.47) at −1.05 eV. Within 1.5 eV of the Fermi level it is lowest (0.27) at +1.25 eV.", "The remaining notes are on the crystal's structure and ground state.", "The magnetic order is undecided, since the lowest states are too close to rank with confidence."]}, "run_times": {"this_property": ["Our DFT code, r²SCAN single point with density of states (6 atoms, 1,210 k-points, 7,600-point k-mesh for the density of states, spin-polarised): 63 s on 16 vCPUs (AMD EPYC)."]}}